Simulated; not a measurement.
{"formula": "CuNiCr4Se8", "space_group": "F-43m", "property": "surface energy and work function", "of": {"face": "(1 1 0)", "termination": "half a plane of Cr2Se4, with CuNiCr2Se4 at 1.82 Å beneath it as cut"}, "method": {"name": "r²SCAN on a slab", "program": "dft", "known_error": "In our r²SCAN tests on four faces of Fe and Ni, work functions were 0.25 to 1.0 eV too low, and Fe's mean surface energy matched measurement; other magnets' are untested."}, "notes": ["The slab was started in the crystal's magnetic order, and no other was tried at the face.", "The surface stress is rough: in our test on one face of a metal, it went from 0.8 to 1.9 N/m with the mesh and the thickness.", "The moments are sizes, for each element's outermost atoms, however deep those lie. Each is within a sphere whose radius is about 0.4 of its atom's shortest bond, so a change in that bond at the face changes the value by that alone.", "The cut leaves half of one plane on each side, and a face that ends in a whole plane can have very different values.", "The cut breaks 10.5 Cr–Se (2.54 Å) and 2.6 Cu–Se (2.38 Å) bonds per nm², for the two new faces together.", "The slab is bare and stoichiometric. A learned potential (PET-OMat) chose its cut and starting positions, from which r²SCAN relaxed it. A reconstruction may have been missed, and no other thickness was tried.", "The remaining notes are on the crystal's structure and ground state.", "Without a U, r²SCAN can turn an insulating sulfide or selenide with moments into a metal, as r²SCAN did GaV₄S₈ in our tests, though most such metals had no gap in HSE06 either.", "r²SCAN can give a metal moments that are too large, or that the real one lacks, and can choose the wrong order."], "values": {"surface_energy_J_per_m2": 0.84, "work_function_eV": 5.38, "tensile_surface_stress_averaged_over_directions_N_per_m": 0.1, "outer_atoms_move_out_from_slab_middle_A": {"Se": {"least": 0.01, "greatest": 0.12}, "Cr": -0.26}, "moment_within_spheres_of_topmost_atoms_μB": {"Cr": 2.76, "Ni": 1.35}, "their_moment_within_spheres_in_the_crystal_μB": {"Cr": 2.84, "Ni": 1.22}}, "structure": {"cell": {"a": 10.362}, "sites": [["Cu", "4a", 0, 0, 0], ["Ni", "4c", 0.25, 0.25, 0.25], ["Cr", "16e", 0.6259, 0.6259, 0.6259], ["Se", "16e", 0.3811, 0.3811, 0.3811], ["Se", "16e", 0.8676, 0.8676, 0.8676]], "relaxed_in": "r²SCAN", "starting_structure": "a calculated one from the Materials Project", "slab": {"atoms": 42, "thickness_A": 11.0, "surface_cell": {"a": 7.33, "b": 10.36, "gamma": 90.0}}}, "ground_state": {"method": "r²SCAN", "program": "dft", "energy_above_hull_meV_per_atom": 2, "magnetic_order": "ferrimagnetic"}, "notes_on_the_results": {"notes": ["Another cut of this face gives 0.83 J/m², as the mean of its two sides."]}, "run_times": {"this_property": ["The learned potential PET-OMat, first guess at the structure, which DFT may not use (14 atoms): 9 s on 4 vCPUs (AMD EPYC).", "The learned potential PET-OMat, screening and relaxations of candidate slabs, 3 runs (at most 96 atoms): from 52 s (1 face) to 4.4 min (7 faces) on 16 vCPUs, summing to 7.3 min.", "r²SCAN relaxation in a fixed cell, 5 runs (spin-polarised, cell with vacuum): from 57 s (28 atoms, 25 k-points, 4 steps) to 5.3 min (42 atoms, 20 k-points, 5 steps) on 16 vCPUs (Intel Xeon), summing to 14 min.", "r²SCAN single point, 8 runs (spin-polarised): from 86 s (28 atoms, 64 k-points, cell with vacuum) to 17 min (14 atoms, 704 k-points) on 16 vCPUs (Intel Xeon), summing to 41 min.", "Together these used 17 vCPU-hours.", "These runs were for 5 cuts of its faces together."]}}